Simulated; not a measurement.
{"formula": "KNiPO4·H2O", "space_group": "Pmn2_1", "property": "electric field gradients and quadrupole couplings", "method": {"name": "r²SCAN+U (U = 2.4 eV on Ni)", "program": "our DFT code", "known_error": "In our tests on 74 crystals, none a known magnet or with a U, 83 quadrupole couplings lay typically 10% from the measured ones, but small ones can be far off, and in four salts with nearly degenerate d orbitals Fe's Mössbauer splittings were mostly 1.6 to 3 times too large."}, "notes": ["The gradients are for atoms at rest. Vzz is the tensor's principal value of largest size. A coupling is the size of eQVzz/h, for the isotope's tabulated quadrupole moment Q (Stone, IAEA, INDC(NDS)-0833, 2021). A site's number counts its element's sites in the structure's order.", "The gradient at Ni is less sure than the known error says. In our repeats of gradients over 0.3 × 10²¹ V/m² that passed our other checks, our DFT code's and VASP's sizes differed by over a quarter at 17 of 48 sites of Ni and 12 of 44 of Ir, against 4% of all others.", "The gradients are those of the magnetic state, whose order, uneven filling of the orbitals or slight distortion can give a site a gradient or an asymmetry that the structure's symmetry forbids. Where it makes a site's atoms differ, the largest is given. An NQR line leaves out the hyperfine field of that order, which would split it.", "Our tests had no ²H. Where water or a CH₃, NH₃ or NH₄ group turns, a measured coupling is an average, and can be far smaller.", "The remaining notes are on the crystal's structure and ground state.", "In our tests on oxides of divalent Mn or Ni, the gap in r²SCAN with a U was mostly too narrow, by up to 1.8 eV.", "r²SCAN+U can choose the wrong magnetic order, or give one to a crystal that really has none."], "caution": "Some of these results are doubtful; see the notes after them.", "values": {"sites": {"K": {"Vzz_1e21_V_per_m2": -1.39, "asymmetry": 0.2, "Vzz_axis": "towards a neighbouring O", "isotope": "39K", "quadrupole_coupling_size_MHz": 2.03, "highest_NQR_line_MHz": 1.02}, "Ni": {"Vzz_1e21_V_per_m2": -1.22, "asymmetry": 0.09, "isotope": "61Ni", "quadrupole_coupling_size_MHz": 4.79, "highest_NQR_line_MHz": 2.4}, "H": {"Vzz_1e21_V_per_m2": 3.59, "asymmetry": 0.06, "isotope": "2H", "quadrupole_coupling_size_MHz": 0.248, "highest_NQR_line_MHz": 0.19}, "P": {"Vzz_1e21_V_per_m2": -2.74, "asymmetry": 0.68}, "O1": {"Vzz_1e21_V_per_m2": -11.9, "asymmetry": 0.85, "isotope": "17O", "quadrupole_coupling_size_MHz": 7.35, "highest_NQR_line_MHz": 1.99}, "O2": {"Vzz_1e21_V_per_m2": 9.03, "asymmetry": 0.19, "isotope": "17O", "quadrupole_coupling_size_MHz": 5.59, "highest_NQR_line_MHz": 1.66}, "O3": {"Vzz_1e21_V_per_m2": 7.81, "asymmetry": 0.2, "isotope": "17O", "quadrupole_coupling_size_MHz": 4.84, "highest_NQR_line_MHz": 1.44}, "O4": {"Vzz_1e21_V_per_m2": 8.01, "asymmetry": 0.65, "isotope": "17O", "quadrupole_coupling_size_MHz": 4.96, "highest_NQR_line_MHz": 1.39}}}, "structure": {"cell": {"a": 5.544, "b": 8.208, "c": 4.723}, "sites": [["K", "2a", 0, 0.0459, 0], ["Ni", "2a", 0, 0.4837, 0.1341], ["H", "4b", 0.1403, 0.308, 0.5515], ["P", "2a", 0, 0.7104, 0.5596], ["O", "2a", 0, 0.2911, 0.4296], ["O", "2a", 0, 0.6814, 0.8792], ["O", "2a", 0, 0.8916, 0.4966], ["O", "4b", 0.2221, 0.6243, 0.4155]], "relaxed_in": "r²SCAN+U (U = 2.4 eV on Ni)", "starting_structure": "a calculated one from the Materials Project"}, "ground_state": {"method": "r²SCAN+U", "program": "our DFT code", "energy_above_hull_meV_per_atom": 0, "magnetic_order": "antiferromagnetic"}, "notes_on_the_results": {"notes": ["Where the asymmetry is near 1, Vzz's sign and axis say little."]}, "run_times": {"this_property": ["Our DFT code, r²SCAN+U single point with electric field gradients (40 atoms, 96 k-points, spin-polarised): 1.7 min on 16 vCPUs (AMD EPYC)."]}}